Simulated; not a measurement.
{"series": "Decomposition of M(C6H6)2 in the gas", "what_changes": "the metal M", "about": "These values are gathered from the members' own records, and the series may have further members that aren't given here. A pair of members is compared in the methods that have both. The methods disagree on it if two put it in opposite orders, each by more than any stated margin, and it's otherwise too close to tell if one is within that margin. Signs are counted likewise. A percentage is null where the mean size is within the margin. Agreement between methods doesn't show that they're right.", "quantities": [{"quantity": "log10 of the forward rate per second of the first step of decomposition, or of a ceiling on it, at 300 °C", "methods_and_checks": ["Single points in Gaussian bases in the DFT code, on PBE0-D3(BJ) structures, for the single steps that a search with the learned potential OrbMol-v2 found likeliest. Saddles have transition-state theory's rates, and bonds that break without one a ceiling, from rejoining at every collision. The rates are for 10 Pa of the vapour in 100 Pa of N2, and are forward ones alone, so less is lost where the products rejoin. Surfaces, chains and routes of several steps aren't counted, and can be far faster. Against 5 measured rates of silanes' and aluminium alkyls' eliminations at high pressure, the rates were off by a mean factor of 18.1 in ωB97M-V, 19.8 in PBE0-D3(BJ) and 86.0 in r²SCAN-D4. As free-energy barriers, in ωB97M-V, 8 differences between them of over 0.2 eV (0.68 on average) were 29% off, and 100% had the right sign. So ωB97M-V missed our pass mark (tenfold, with differences under 50% off and 85% right in sign). No transition metal's rate was checked, nor the slowing at low pressure."], "members": [{"member": "Ti(C6H6)2", "note": "In ωB97M-V at 300 °C the fastest is Ti(C6H6)2 → Ti(C6H6) + C6H6, which has only a ceiling. It's for single molecules, with no oligomer counted. Its own record has doubts.", "ωB97M-V": -5.3, "PBE0-D3(BJ)": -7.3, "r²SCAN-D4": -8.2, "ωB97M(2)": -11.7, "CCSD(T)": -12.1}, {"member": "Mo(C6H6)2", "note": "In ωB97M-V at 300 °C the fastest is Mo(C6H6)2 → Mo(C6H6) + C6H6, which has only a ceiling. It's for single molecules, with no oligomer counted. Its own record has doubts.", "ωB97M-V": -10.8, "PBE0-D3(BJ)": -12.0, "r²SCAN-D4": -12.4, "ωB97M(2)": -15.2, "CCSD(T)": -14.3}, {"member": "W(C6H6)2", "note": "In ωB97M-V at 300 °C the fastest is W(C6H6)2 → W(C6H6) + C6H6, which has only a ceiling. It's for single molecules, with no oligomer counted. Its own record has doubts.", "ωB97M-V": -15.5, "PBE0-D3(BJ)": -15.4, "r²SCAN-D4": -15.1, "ωB97M(2)": -18.9}], "agreement": {"margin": 0.5, "all methods": {"on_each_member's_sign": {"agree": 3, "disagree": 0}, "on_each_pair's_order": {"agree": 3, "disagree": 0}}, "PBE0-D3(BJ) against ωB97M-V": {"on_each_member's_sign": {"agree": 3, "disagree": 0}, "on_each_pair's_order": {"agree": 3, "disagree": 0}, "mean_difference": -1.03, "mean_absolute_difference_as_percent_of_the_mean_size": 10.4, "mean_absolute_difference_in_changes_between_members_as_percent_of_their_mean_size": 20.6}, "r²SCAN-D4 against ωB97M-V": {"on_each_member's_sign": {"agree": 3, "disagree": 0}, "on_each_pair's_order": {"agree": 3, "disagree": 0}, "mean_difference": -1.37, "mean_absolute_difference_as_percent_of_the_mean_size": 15.5, "mean_absolute_difference_in_changes_between_members_as_percent_of_their_mean_size": 32.4}, "ωB97M(2) against ωB97M-V": {"on_each_member's_sign": {"agree": 3, "disagree": 0}, "on_each_pair's_order": {"agree": 3, "disagree": 0}, "mean_difference": -4.73, "mean_absolute_difference_as_percent_of_the_mean_size": 44.9, "mean_absolute_difference_in_changes_between_members_as_percent_of_their_mean_size": 29.4}, "CCSD(T) against ωB97M-V": {"on_each_member's_sign": {"agree": 2, "disagree": 0}, "on_each_pair's_order": {"agree": 1, "disagree": 0}, "mean_difference": -5.15, "mean_absolute_difference_as_percent_of_the_mean_size": 64.0, "mean_absolute_difference_in_changes_between_members_as_percent_of_their_mean_size": 60.0}}}]}